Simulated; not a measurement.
{"formula": "C12H13NOS", "space_group": "P2_1", "property": "relaxed structure and formation energy", "method": {"name": "r²SCAN+rVV10", "program": "dft", "known_error": "On molecular and organic crystals with hydrogen in our tests, none with a Hubbard U, it put 14 formation energies 0.1 eV per atom below their measured enthalpies, and made volumes 5% too small, on average. Its competing phases and elements may have used any of our builds. Put on one zero, their energies agreed within 0.13 meV per atom in nine of ten, but about one magnetic run in fifty ended in another state."}, "notes": ["The hull is built from a list of measured and predicted phases of these elements, in the same method. Most of those were relaxed by a learned potential and then loosely by DFT, which in a few left the potential's cell as it was.", "The formation energy leaves out zero-point energy, which matters with so much hydrogen.", "The cohesive energy is relative to free atoms, and not to free molecules.", "An organic compound can lie far above the hull and still keep, since its bonds change only over high barriers.", "The groups are judged by their atoms' distances, and leave out bonds to metals.", "A label such as C1 counts that element's sites, in the structure's order.", "The formation energy is relative to graphite, H₂ molecules, O₂ molecules, N₂ molecules and orthorhombic S₈.", "Our list of phases has no other structure of this formula, so none was compared.", "In a crystal of molecules, the gap in r²SCAN+rVV10 was typically 35 to 45% narrower than by G₀W₀ in our tests."], "structure": {"cell": {"a": 8.204, "b": 6.132, "c": 10.716, "beta": 102.77}, "sites": [["C", "2a", 0.0385, 0, 0.257], ["C", "2a", 0.0494, 0.7993, 0.1979], ["C", "2a", 0.0743, 0.2547, 0.9115], ["C", "2a", 0.0871, 0.6498, 0.7899], ["C", "2a", 0.0976, 0.0335, 0.4927], ["C", "2a", 0.1841, 0.638, 0.2493], ["C", "2a", 0.2017, 0.4021, 0.9581], ["C", "2a", 0.2094, 0.6037, 0.8992], ["C", "2a", 0.2468, 0.0761, 0.5989], ["C", "2a", 0.3129, 0.117, 0.3922], ["C", "2a", 0.3422, 0.7666, 0.9539], ["C", "2a", 0.3767, 0.1683, 0.5317], ["H", "2a", 0.0703, 0.1004, 0.9603], ["H", "2a", 0.088, 0.8029, 0.7395], ["H", "2a", 0.155, 0.4803, 0.2034], ["H", "2a", 0.1985, 0.6154, 0.3523], ["H", "2a", 0.2133, 0.1831, 0.6706], ["H", "2a", 0.2882, -0.0815, 0.6431], ["H", "2a", 0.3043, 0.6921, 0.2321], ["H", "2a", 0.2953, 0.3599, 0.043], ["H", "2a", 0.3071, 0.8621, 1.0304], ["H", "2a", 0.385, 0.3458, 0.5423], ["H", "2a", 0.3633, 0.8814, 0.8812], ["H", "2a", 0.4603, 0.6858, -0.0046], ["H", "2a", 0.502, 0.103, 0.5664], ["O", "2a", 0.0433, 0.4856, 0.5018], ["N", "2a", 0.1511, 0.0497, 0.3759], ["S", "2a", 0.4186, 0.1413, 0.2793]], "relaxed_in": "r²SCAN+rVV10", "before_relaxation": {"source": "a measured one from the Crystallography Open Database", "space_group": "P2_1", "cell": {"a": 8.505, "b": 6.58, "c": 10.847, "beta": 105.76}, "sites": [["C", "2a", 0.034, 0, 0.2631], ["C", "2a", 0.0436, 0.8126, 0.2048], ["C", "2a", 0.0766, 0.2729, 0.9093], ["C", "2a", 0.0873, 0.6399, 0.787], ["C", "2a", 0.1069, 0.0235, 0.5001], ["C", "2a", 0.1749, 0.6599, 0.2614], ["C", "2a", 0.2001, 0.4098, 0.9594], ["C", "2a", 0.2076, 0.5973, 0.9005], ["C", "2a", 0.2521, 0.0836, 0.6066], ["C", "2a", 0.3028, 0.122, 0.3994], ["C", "2a", 0.3404, 0.7492, 0.956], ["C", "2a", 0.3743, 0.1631, 0.5401], ["H", "2a", 0.0654, 0.1367, 0.9441], ["H", "2a", 0.0966, 0.7569, 0.7578], ["H", "2a", 0.161, 0.542, 0.208], ["H", "2a", 0.169, 0.622, 0.345], ["H", "2a", 0.2056, 0.2203, 0.6496], ["H", "2a", 0.267, 0.0032, 0.6494], ["H", "2a", 0.28, 0.72, 0.267], ["H", "2a", 0.2864, 0.3731, 0.0326], ["H", "2a", 0.292, 0.873, 0.975], ["H", "2a", 0.3873, 0.292, 0.5569], ["H", "2a", 0.402, 0.776, 0.895], ["H", "2a", 0.412, 0.695, 0.033], ["H", "2a", 0.4664, 0.1051, 0.5685], ["O", "2a", 0.0238, 0.4617, 0.4932], ["N", "2a", 0.1485, 0.0471, 0.3839], ["S", "2a", 0.3934, 0.1569, 0.2862]]}}, "values": {"formation_energy_eV_per_atom": -0.127, "energy_above_hull_meV_per_atom": 144, "cohesive_energy_eV_per_atom": 4.9, "band_gap_eV": 2.92, "gap_is_direct": true, "least_direct_gap_eV": 2.92, "density_g_per_cm3": 1.39, "volume_Å3_per_atom": 9.39, "magnetic_order": "none", "covalent_groups_of_non_metals_per_formula_unit": {"C12H13NOS": 1}, "dimensions_of_bonding": 0, "is_polar": true, "nearest_neighbours_Å": {"C–H": 1.08, "C–O": 1.21, "C–N": 1.36, "C–C": 1.39, "C–S": 1.64}, "neighbours": {"C1": "2 C at 1.39 and 1.40 Å and 1 N at 1.43 Å", "C2 and C8": "3 C at 1.39 to 1.50 Å", "C3, C4 and C7": "1 H at 1.08 to 1.09 Å and 2 C at 1.39 to 1.40 Å (C–C–C 121 to 122°)", "C5": "1 O at 1.21 Å, 1 N at 1.42 Å and 1 C at 1.50 Å", "C6 and C11": "3 H at 1.09 to 1.10 Å and 1 C at 1.49 to 1.50 Å", "C9 and C12": "2 H at 1.09 to 1.10 Å (107 to 109° apart) and 2 C at 1.50 to 1.52 Å (C–C–C 104 to 105°)", "C10": "1 N at 1.36 Å, 1 C at 1.50 Å and 1 S at 1.64 Å", "H1, H2, H3, H4, H5, H6, H7, H8, H9, H10, H11, H12 and H13": "1 C at 1.08 to 1.10 Å", "O": "1 C at 1.21 Å", "N": "3 C (1 at 1.36, 1 at 1.42 and 1 at 1.43 Å)", "S": "1 C at 1.64 Å"}, "lowest_mixture_of_other_formulas": [{"formula": "C", "share_of_atoms": 0.366}, {"formula": "CH4", "space_group": "I-43m", "share_of_atoms": 0.312, "formation_energy_eV_per_atom": -0.258, "structure_is_from": "the Materials Project"}, {"formula": "(NH4)2S", "space_group": "Fm-3m", "share_of_atoms": 0.147, "formation_energy_eV_per_atom": -0.377, "structure_is_from": "OQMD"}, {"formula": "H2O", "space_group": "R-3", "share_of_atoms": 0.107, "formation_energy_eV_per_atom": -1.067, "structure_is_from": "the Materials Project"}, {"formula": "(NH4)2S5", "space_group": "P2_1/c", "share_of_atoms": 0.067, "formation_energy_eV_per_atom": -0.3, "structure_is_from": "the Materials Project"}], "energy_above_that_mixture_meV_per_atom": 144}, "measured": ["The calculation began from the structure of COD 7103856 (Chemical communications (Cambridge, England), 2003, doi:10.1039/b304435a)."], "notes_on_the_results": {"notes": ["DFT reaches this structure both by itself and after a learned potential has taken the relaxation's first steps. No distortion of lower symmetry was looked for, except any that an order of spins or orbitals brings, so the crystal may be unstable against one.", "Its volume ends 10% smaller and its cell's b ends 7% shorter than in the measured structure from which it began. The calculation leaves out thermal and zero-point expansion.", "The strongest bonds, judged by their lengths, form separate C₁₂H₁₃ONS groups, and the shortest contact between those is H–H at 2.24 Å. Between atoms other than H it is C–O at 2.81 Å.", "No moments survive from a start with parallel spins.", "The band gap is direct, at the zone-boundary point k = (0.5, 0, 0). The valence bands are as high at the zone-boundary point k = (0.5, 0, −0.5), to within 0.01 eV. Here k is in the reciprocal axes of the conventional cell."]}, "run_times": {"relaxation_and_ground_state": ["The learned potential PET-MAD, first guess at the structure, which DFT may not use (56 atoms): 21 s on 4 vCPUs (Intel Xeon).", "r²SCAN+rVV10 single point, 2 runs (56 atoms, 18 k-points, spin-polarised): 12 to 18 s each on 16 vCPUs.", "r²SCAN+rVV10 relaxation, 5 runs (56 atoms): from 6 s (24 k-points, 2 steps) to 28 s (12 k-points, 12 steps) on 16 vCPUs, summing to 75 s.", "r²SCAN+rVV10 single point with band energies, 2 runs (56 atoms, 24 k-points): 11 s (bands at 36 k-points) and 27 s (bands at 56 k-points) on 16 vCPUs.", "Together these used 40 vCPU-minutes."]}}